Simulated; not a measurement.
{"title": "CF₄ breaking the Si–O back bond of (*O)₃SiF, on α-cristobalite SiO₂(101) with 4.9 single silanols per nm²", "sort": "cleavage of a back bond", "process": "chemical etching, by neutral molecules or atoms in a vacuum, with no ions, light or solvent", "equation": "(*O)₃SiF + CF₄(g) → (*O)₂SiF₂ + *OCF₃", "notation": "A star marks an atom that is bound to the rest of the solid, a dot a dangling bond, and (g) one molecule or atom in the gas.", "surface": "α-cristobalite SiO₂(101) with 4.9 single silanols per nm². On the reacting Si atom, F took the place of OH.", "molecules": ["CF₄, carbon tetrafluoride"], "series": [{"series": "A molecule breaks one of a surface atom's bonds (the proton's relay: none; the surface: α-cristobalite SiO₂(101) with 4.9 single silanols per nm²; the site: 1; the bond: to *O (a back bond); the atom's end groups: F; the atom's bonds to the solid: 3)", "what_changes": "the etchant", "here": "CF₄"}, {"series": "A molecule breaks one of a surface atom's bonds (the etchant: CF₄; the proton's relay: none; the atom's end groups: F; the atom's bonds to the solid: 3; the kind of bond: one to the solid)", "what_changes": "the surface and its site", "here": "α-cristobalite SiO₂(101) with 4.9 single silanols per nm²; site 1; (*O)₃SiF; bond to *O (a back bond)"}, {"series": "A molecule breaks one of a surface atom's bonds (the etchant: CF₄; the proton's relay: none; the surface: α-cristobalite SiO₂(101) with 4.9 single silanols per nm²; the site: 1; the atom's end groups at first: F; the kind of bond: one to the solid; the earlier steps' gas: HF)", "what_changes": "the number of earlier steps on that atom", "here": "0, (*O)₃SiF, bond to *O (a back bond)"}], "method": {"slab": "The slab was cut from the bulk crystal, with two sheets of tetrahedra. Its lowest layers are held at the bulk's places, and their cut bonds are capped with H. Its top was annealed with the learned potential PET-MAD-S 1.6, and r²SCAN+rVV10 then chose among several forms. For this record DFT relaxed all but the 40 held atoms of the slab's 111 (Si₃₂H₁₅O₆₃F), in a periodic cell of 12.86 by 12.86 Å at 99° (1.63 nm²) that is 25 Å high. The cell's sides and the held atoms' places were set beforehand, with our DFT code, another plane-wave PAW code.", "dft": "Plane-wave PAW DFT in VASP 6.6.1, with a cutoff of 500 eV, the Γ point alone, Gaussian smearing of 0.01 eV and a dipole correction. Each gas is one molecule in a box, at the same cutoff. The PAW datasets are VASP's C_GW_new, F_GW_new, H_GW, O_GW_new and Si, whose projectors are applied in real space on slabs. Structures were converged on r²SCAN+rVV10's own forces, to 0.03 eV/Å unless a doubt says otherwise, by our optimiser, in which a learned potential only chooses the next point. Each energy is then a single point from a fresh start, with its total moment held at a whole number. Where a closed shell on a slab had orbitals that polarise easily, or a narrow gap, a start with opposed moments was tried too, and a triplet if that won, if the gap was narrow or, in r²SCAN+rVV10, if one atom had filled and empty levels close together. A molecule with a small gap was tried at other total moments. Other methods began from r²SCAN+rVV10's moments, and on a slab kept an open shell's total. The lowest state is given, and that search can miss a lower one. The values in HSE06-D3(BJ), rev-vdW-DF2 and RPBE are such single points on r²SCAN+rVV10's structures, and not those methods' own minima or saddles. RPBE has no dispersion term, so can put a state that dispersion binds, as it does a large adsorbed molecule, far too high. Short launches in RPBE start each run, seed its spins, and print the charges of r²SCAN+rVV10's orbitals, which they then hold still. Their energies and forces, of which VASP can warn, aren't used. HSE06's exact exchange is on VASP's coarser grid (PRECFOCK = Fast), which by an estimate puts about 1% of such cases off by 0.02 to 0.05 eV, or over 10% of a small value.", "search": "Paths were searched with the potential PET-MAD (PET-MAD-S 1.6, learned from r²SCAN without spin), with D3(BJ) added. From 3 choices of reacting atoms it relaxed 157 poses with the bonds half made, tried to climb from 7 of them to saddles, and drove the bonds from 16 other starts, and found 13 paths, repeats included. 3 of the lowest paths were then tried in DFT. The record gives one that runs downhill from the gas if there is one, and otherwise the lowest, preferring those without side reactions. Each saddle has a negative curvature in DFT, and was followed down on both sides. A lower path, or another reaction altogether, may exist. Any barrier between the gas and the path's start wasn't searched for in DFT. Beside those counts, a second search from 26 new starts, with another learned potential, offered DFT no further path. The lowest product was also sought by a second search, from new starts.", "clusters": "A value “on a cluster” is the slab's in HSE06-D3(BJ), plus the named method's less HSE06-D3(BJ)'s on CH5F5O3Si2, which is cut from each structure around the reacting atoms, with H on its 5 cut bonds. A gas is its own cluster. Those runs are PySCF's, all-electron and scalar-relativistic (X2C), with density fitting and no counterpoise correction. The functionals are in x2c-TZVPPall with added diffuse functions, and the VV10 and rVV10 terms are evaluated on densities that were converged without them. CCSD(T) is on restricted Hartree–Fock orbitals in x2c-TZVPPall, with a frozen core, and without the empty natural orbitals that MP2 and HSE06 hardly fill. MP2 adds those orbitals and the step to x2c-QZVPPall with diffuse functions, without extrapolating. Whatever the cluster leaves out, such as most of a molecule's binding by dispersion, stays the hybrid's. As a test of the cut, the change from r²SCAN+rVV10 to HSE06-D3(BJ) in the barrier differs by 0.02 eV between cluster and slab, or 1% of that value. In six steps of deposition, ωB97M-V's values on a cluster lay a mean 0.07 eV (6%) from its values on the whole slab in our DFT code, mostly binding more, and 0.19 eV (25%) for one adsorption.", "zero_point_terms": "They are harmonic, from the vibrations of 11 atoms at and around the reacting bonds, with all the others held. DFT's are from central differences of 0.03 Å, which soften the turning of an X–H, so that a free H₂'s or HF's reads up to about 200i cm⁻¹. "}, "known_errors": ["Where 17 saddles from the same search were set against experiments, mostly for small molecules on silicon and metals, r²SCAN+rVV10's energy from the gas was off by 0.38 eV on average (70% of their mean size), and too low in 16. Against seven measured activation energies of eliminations from silanes, halodisilanes and germanes in the gas, r²SCAN+rVV10 with zero-point terms was off by 0.18 eV on average (8%), and missed our mark on the changes between like reactions (0.28 eV off, or about 100% of their mean size). On those molecules ωB97M-V (7%) and CCSD(T) (5%) met our marks. The highest step of one atom's removal didn't predict the measured activation energies of eight whole etches of Si and SiO₂, and missed our mark. Three of those, all by halogens or their atoms, had a stage for which no path to a stable product was found, and the other five were off by 0.8 eV on average (about 80%). These checks, and any counts of repeated searches, are from calculations in our DFT code, another code. The quickest 26 of 28 steps that were searched afresh in both codes had the same sort of outcome, though in one a search found only a part of the path. Their r²SCAN+rVV10 barriers and other energies differed by a mean 0.018 eV (under 2%), and by at most 0.05 eV but for two reaction energies (0.13 and 0.28 eV), whose searches probably found different products. The other 2 weren't compared.", "In a random 44 steps with a whole barrier, a harder search from another seed moved that by a mean 0.04 eV (3%), and lowered no highest saddle by over 0.05 eV, but in two it found only a barrier 0.3 or 0.5 eV (5 or 48%) higher. Of eight with a partial or stray path, it lowered one by 1.05 eV (75% of those barriers' mean). Of 11 with no barrier, it gave a saddle in one. ", "Energies are electronic ones, extrapolated to no smearing, with no zero-point, thermal or entropy terms and no spin–orbit coupling. They hold for this slab and coverage, and the slab's size wasn't varied for this case."], "reacting_bonds": {"mechanism_searched": "The reacting Si atom gains F, and the O atom from which it parts gains CF₃.", "site_and_mechanism": "directly", "bonds_to_form": ["Si81–F113", "O85–C112"], "bonds_to_break": ["F113–C112", "Si81–O85"]}, "outcome": "One saddle was found on the path.", "values": [{"quantity": "barrier", "definition": "The energy of the saddle less that of the adsorbed complex. The path itself starts 0.04 eV above the latter, and no barrier between those two was calculated.", "eV": {"r²SCAN+rVV10": 3.33, "CCSD(T) on a cluster": 3.86, "HSE06-D3(BJ)": 3.71, "rev-vdW-DF2": 3.23, "RPBE": 3.73, "ωB97M-V on a cluster": 3.64}, "agreement": "The slab's 3 methods with dispersion span 0.48 eV, or 14% of r²SCAN+rVV10's value.", "zero_point_term_to_add_eV": {"r²SCAN+rVV10": -0.03}}, {"quantity": "saddle's energy from the gas", "definition": "The energy of the saddle less that of the reactants apart. It's negative where the saddle lies below the gas's level.", "eV": {"r²SCAN+rVV10": 3.09, "CCSD(T) on a cluster": 3.69, "HSE06-D3(BJ)": 3.56, "rev-vdW-DF2": 3.06, "RPBE": 3.86, "ωB97M-V on a cluster": 3.46}, "agreement": "The slab's 3 methods with dispersion agree on the sign, and span 0.50 eV, or 16% of r²SCAN+rVV10's value. RPBE, without dispersion, has the same sign as r²SCAN+rVV10.", "zero_point_term_to_add_eV": {"r²SCAN+rVV10": -0.01}}, {"quantity": "reverse barrier", "definition": "The energy of the saddle less that of the path's end.", "eV": {"r²SCAN+rVV10": 2.81, "CCSD(T) on a cluster": 3.24, "HSE06-D3(BJ)": 3.03, "rev-vdW-DF2": 2.56, "RPBE": 2.44, "ωB97M-V on a cluster": 3.01}, "agreement": "The slab's 3 methods with dispersion span 0.47 eV, or 17% of r²SCAN+rVV10's value.", "zero_point_term_to_add_eV": {"r²SCAN+rVV10": -0.04}}, {"quantity": "largest rise", "definition": "Each method's own largest rise from one state to a later one, between the reactants and the products, among the states that it calculated. In r²SCAN+rVV10 it's from the adsorbed complex to the saddle.", "eV": {"r²SCAN+rVV10": 3.33, "CCSD(T) on a cluster": 3.86, "HSE06-D3(BJ)": 3.71, "rev-vdW-DF2": 3.23, "RPBE": 3.86, "ωB97M-V on a cluster": 3.64}, "agreement": "The slab's 3 methods with dispersion span 0.48 eV, or 14% of r²SCAN+rVV10's value.", "zero_point_term_to_add_eV": {"r²SCAN+rVV10": -0.03}}, {"quantity": "adsorption energy", "definition": "The energy of the adsorbed complex less that of the reactants apart. It's negative where the gas binds, before it reacts. Only places near the reacting sites were searched.", "eV": {"r²SCAN+rVV10": -0.24, "CCSD(T) on a cluster": -0.17, "HSE06-D3(BJ)": -0.15, "rev-vdW-DF2": -0.17, "RPBE": 0.13, "ωB97M-V on a cluster": -0.18}, "agreement": "The slab's 3 methods with dispersion agree on the sign, and span 0.09 eV, or 38% of r²SCAN+rVV10's value. RPBE, without dispersion, has the opposite sign to r²SCAN+rVV10.", "zero_point_term_to_add_eV": {"r²SCAN+rVV10": 0.02}}, {"quantity": "reaction energy", "definition": "The energy of the path's end less that of the reactants apart. It's negative where the step releases energy. The product is the minimum in which this path ends, and may not be the lowest.", "eV": {"r²SCAN+rVV10": 0.28, "CCSD(T) on a cluster": 0.45, "HSE06-D3(BJ)": 0.53, "rev-vdW-DF2": 0.5, "RPBE": 1.42, "ωB97M-V on a cluster": 0.45}, "agreement": "The slab's 3 methods with dispersion agree on the sign, and span 0.25 eV, or 89% of r²SCAN+rVV10's value. RPBE, without dispersion, has the same sign as r²SCAN+rVV10.", "zero_point_term_to_add_eV": {"r²SCAN+rVV10": 0.03}}], "rate_constants": {"about": "log₁₀ of rates in s⁻¹ over one saddle at one site, by harmonic transition-state theory. Each takes its method's energies, and r²SCAN+rVV10's quantum vibrations of the atoms that the zero-point terms cover, with those under 50 cm⁻¹ raised to that. The spread is that of the methods with dispersion. It isn't the whole error, since tunnelling, other paths, anharmonic motion and the other atoms' entropy are left out. None is given where a barrier is too low for the theory, or from a molecule that the method binds by under 3kT. They haven't been checked against measurements, and aren't rates of growth or etching.", "tables": [{"of": "From the gas over the saddle. It's for a free site and an ideal gas at 1 Torr, and holds while adsorbed molecules mostly desorb again. None is given where they would mostly fill the site.", "rates": [{"celsius": 25, "log10_per_second": {"r²SCAN+rVV10": -51.0, "CCSD(T) on a cluster": -61.1, "HSE06-D3(BJ)": -58.8, "rev-vdW-DF2": -50.4, "RPBE": -64.0, "ωB97M-V on a cluster": -57.2}, "spread_in_decades": 10.7}, {"celsius": 250, "log10_per_second": {"r²SCAN+rVV10": -28.2, "CCSD(T) on a cluster": -34.0, "HSE06-D3(BJ)": -32.7, "rev-vdW-DF2": -27.9, "RPBE": -35.6, "ωB97M-V on a cluster": -31.8}, "spread_in_decades": 6.1}, {"celsius": 600, "log10_per_second": {"r²SCAN+rVV10": -15.9, "CCSD(T) on a cluster": -19.3, "HSE06-D3(BJ)": -18.6, "rev-vdW-DF2": -15.7, "RPBE": -20.3, "ωB97M-V on a cluster": -18.0}, "spread_in_decades": 3.6}]}, {"of": "From the adsorbed complex over the saddle. The molecule can desorb instead, so this doesn't rank gases by how readily they react.", "rates": [{"celsius": 25, "log10_per_second": {"r²SCAN+rVV10": -44.2, "CCSD(T) on a cluster": -53.1, "HSE06-D3(BJ)": -50.7, "rev-vdW-DF2": -42.5, "RPBE": null, "ωB97M-V on a cluster": -49.4}, "spread_in_decades": 10.6}, {"celsius": 250, "log10_per_second": {"r²SCAN+rVV10": -20.2, "CCSD(T) on a cluster": -25.3, "HSE06-D3(BJ)": -23.9, "rev-vdW-DF2": -19.2, "RPBE": null, "ωB97M-V on a cluster": -23.2}, "spread_in_decades": 6.1}]}, {"of": "Backwards from the path's end over the saddle.", "rates": [{"celsius": 25, "log10_per_second": {"r²SCAN+rVV10": -34.0, "CCSD(T) on a cluster": -41.3, "HSE06-D3(BJ)": -37.7, "rev-vdW-DF2": -29.8, "RPBE": -27.9, "ωB97M-V on a cluster": -37.4}, "spread_in_decades": 11.5}, {"celsius": 250, "log10_per_second": {"r²SCAN+rVV10": -13.8, "CCSD(T) on a cluster": -17.9, "HSE06-D3(BJ)": -15.8, "rev-vdW-DF2": -11.4, "RPBE": -10.2, "ωB97M-V on a cluster": -15.7}, "spread_in_decades": 6.5}, {"celsius": 600, "log10_per_second": {"r²SCAN+rVV10": -2.9, "CCSD(T) on a cluster": -5.4, "HSE06-D3(BJ)": -4.2, "rev-vdW-DF2": -1.5, "RPBE": -0.8, "ωB97M-V on a cluster": -4.1}, "spread_in_decades": 3.9}]}]}, "notes": ["A separate search over sites and conformers found no product of this equation alone that lies more than 0.05 eV below this path's."], "states": {"about": "All of these are r²SCAN+rVV10's, unless a key names another method. An atom's number is its place in the cell, and a bonded neighbour is any atom within about 1.3 times the sum of the covalent radii, which at a saddle can be a mere contact. Energies count from the surface before the step, with any arriving gas far away. An imaginary wavenumber is from DFT's curvature along a direction that the optimiser's model gave, so its size is roughly a lower limit. Stiff vibrations are the harmonic ones above 1300 cm⁻¹, of the atoms around the reacting bonds alone. A slab's gap and edges are those of the whole thin slab at its k-points, surface states and underside included, so they aren't the material's own. Where a molecule has no bound empty level, its LUMO is a state of its box. The dipole is the whole cell's, and is positive where its positive end is on top. Bader's charges are from VASP's smooth valence density, in basins that critic2 found, and in tests lay up to 0.23 e from those of our DFT code (about 6% of Si's, and 10% of H's). ", "in_order": [{"state": "the surface before the step", "is": "a minimum", "lengths_Å": {"Si81–O85": 1.61}, "bonded_neighbours_Å": {"Si81": "F111 1.58, O85 1.61, O57 1.61, O78 1.61", "O85": "Si81 1.61, Si61 1.62"}, "bader_charges_e": {"Si81": 3.26, "O85": -1.62}, "gap_eV": {"r²SCAN+rVV10": 6.68, "HSE06-D3(BJ)": 7.75}, "band_edges_from_the_vacuum_eV": {"r²SCAN+rVV10": {"highest_filled": -8.21, "lowest_empty": -1.53}, "HSE06-D3(BJ)": {"highest_filled": -9.15, "lowest_empty": -1.4}}, "dipole_e_Å": -0.08, "angles_deg": {"Si81–O85–Si61": 141}}, {"state": "the arriving gas", "is": "a molecule of CF₄", "lengths_Å": {"F113–C112": 1.32}, "bonded_neighbours_Å": {"C112": "F115 1.32, F116 1.32, F113 1.32, F114 1.32", "F113": "C112 1.32"}, "bader_charges_e": {"C112": 2.64, "F113": -0.66}, "homo_lumo_gap_eV": {"r²SCAN+rVV10": 10.78, "HSE06-D3(BJ)": 11.86}}, {"state": "the adsorbed complex", "is": "a minimum off the path, the lowest that was found with the gas whole, which may lie at another site", "energy_eV": -0.24, "lengths_Å": {"F113–C112": 1.32, "F116–H108": 2.23, "F113–Si81": 3.29}, "bonded_neighbours_Å": {"Si81": "F111 1.58, O85 1.61, O78 1.61, O57 1.61", "H108": "O105 0.96", "C112": "F114 1.32, F115 1.32, F113 1.32, F116 1.34", "F113": "C112 1.32", "F116": "C112 1.34"}, "bader_charges_e": {"Si81": 3.26, "H108": 0.68, "C112": 2.62, "F113": -0.66, "F116": -0.66, "sum over the atoms from the gas": -0.01}, "gap_eV": {"r²SCAN+rVV10": 6.71, "HSE06-D3(BJ)": 7.8}, "dipole_e_Å": -0.05}, {"state": "the path's start", "is": "a minimum", "energy_eV": -0.2, "lengths_Å": {"Si81–F113": 3.35, "O85–C112": 3.88, "F113–C112": 1.33, "Si81–O85": 1.6}}, {"state": "the saddle", "is": "a saddle", "energy_eV": 3.09, "lengths_Å": {"Si81–F113": 1.69, "O85–C112": 2.34, "F113–C112": 2.23, "Si81–O85": 1.75}, "angles_deg": {"C112–F113–Si81": 112, "O85–Si81–F113": 82, "F113–C112–O85": 59, "Si81–O85–C112": 105}, "imaginary_wavenumber_per_cm": 213, "stiff_vibrations_per_cm": [1471, 1555], "bonded_neighbours_Å": {"Si81": "O78 1.63, O57 1.66, O85 1.75, F113 1.69, F111 1.70", "O85": "Si61 1.63, Si81 1.75", "C112": "F115 1.25, F114 1.26, F116 1.26", "F113": "Si81 1.69"}, "bader_charges_e": {"Si81": 3.28, "O85": -1.53, "C112": 2.58, "F113": -0.81, "sum over the atoms from the gas": -0.08}, "gap_eV": {"r²SCAN+rVV10": 2.17, "HSE06-D3(BJ)": 3.39}, "dipole_e_Å": 0.41}, {"state": "the path's end", "is": "a minimum", "energy_eV": 0.28, "lengths_Å": {"Si81–F113": 1.56, "O85–C112": 1.35, "F113–C112": 2.67, "Si81–O85": 3.11}, "bonded_neighbours_Å": {"Si81": "F113 1.56, F111 1.59, O57 1.60, O78 1.60", "O85": "C112 1.35, Si61 1.66", "C112": "F115 1.33, F116 1.34, F114 1.36, O85 1.35", "F113": "Si81 1.56"}, "bader_charges_e": {"Si81": 3.26, "O85": -1.39, "C112": 2.53, "F113": -0.83, "sum over the atoms from the gas": -0.28}, "gap_eV": {"r²SCAN+rVV10": 6.6, "HSE06-D3(BJ)": 7.68}, "dipole_e_Å": -0.18}]}, "structures": {"about": "Positions in Å of the reacting groups and the atoms that hold them, with the vacuum along +z. The minima and saddles are r²SCAN+rVV10's. The slab is periodic in its plane, so two bonded atoms may be printed a cell apart.", "the path's start": "O57 5.29 11.12 11.66; Si61 7.41 14.07 11.87; O78 3.75 13.09 12.41; Si81 5.11 12.29 12.75; O85 6.36 13.29 12.83; F111 4.94 11.62 14.17; C112 4.70 15.41 15.63; F113 3.95 14.54 14.95; F114 5.97 15.21 15.32; F115 4.34 16.64 15.31; F116 4.51 15.22 16.92", "the saddle": "O57 5.51 11.39 11.63; Si61 7.32 14.03 11.84; O78 3.69 13.13 12.45; Si81 4.96 12.22 12.95; O85 6.28 13.36 12.90; F111 4.19 10.82 13.52; C112 6.30 14.37 15.02; F113 5.01 12.59 14.60; F114 7.49 14.63 14.72; F115 5.38 15.12 14.63; F116 6.17 13.84 16.16", "the path's end": "O57 5.36 11.15 11.68; Si61 7.62 14.35 11.75; O78 3.59 12.86 12.52; Si81 4.55 11.65 12.97; O85 6.69 13.91 13.04; F111 3.75 10.41 13.55; C112 7.15 14.03 14.31; F113 5.39 12.02 14.23; F114 8.06 15.03 14.43; F115 6.15 14.32 15.14; F116 7.76 12.92 14.73"}, "run_times": ["search for the lowest product with the learned potential PET-MAD and D3(BJ) (116 atoms): 555 s on 16 vCPUs (AMD EPYC).", "search for the step's paths with the learned potential PET-MAD and D3(BJ) (116 atoms): 4,530 s on 16 vCPUs (AMD EPYC).", "starts for a second search with the learned potential PET-MAD and D3(BJ) (116 atoms): 500 s on 8 vCPUs (AMD EPYC).", "searches for saddles and their ends with a learned potential, and not DFT (116 atoms): 135 s on one shared H100.", "first guesses at the step's saddles with the learned potential PET-MAD and D3(BJ) (116 atoms): 508 s on 16 vCPUs (AMD EPYC).", "relaxations with a learned potential, and not DFT (116 atoms): 62 s on one shared H100.", "checks of the proposed structures with the learned potential PET-MAD and D3(BJ) (116 atoms): 57 s on 8 vCPUs (AMD EPYC).", "single points of a molecule or a capped cluster in HSE06-D3(BJ), ωB97M-V, r²SCAN+rVV10, in a triple-zeta basis, in PySCF, 2 runs (5 to 11 atoms): 41 to 101 s each on 8 vCPUs (AMD EPYC).", "CCSD(T) of a molecule or a capped cluster in a triple-zeta basis, with MP2 in a quadruple-zeta one, in PySCF, 2 runs (5 to 11 atoms): 42 to 143 s each on 8 vCPUs (AMD EPYC).", "single points of a molecule or a capped cluster in HSE06-D3(BJ), ωB97M-V, r²SCAN+rVV10, in a triple-zeta basis, in PySCF, 3 runs (16 atoms): 94 to 182 s each on 16 vCPUs (AMD EPYC, Intel Xeon).", "CCSD(T) of a molecule or a capped cluster in a triple-zeta basis, with MP2 in a quadruple-zeta one, in PySCF, 3 runs (16 atoms): 1,367 to 2,076 s each on 16 vCPUs (AMD EPYC, Intel Xeon)."]}